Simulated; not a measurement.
{"formula": "Ta3SbS8", "space_group": "P6_3mc", "property": "band gap", "method": {"name": "HSE06, without phonons or spin–orbit coupling, but for the values that name the coupling", "program": "dft", "known_error": "In our tests HSE06 closed several narrow gaps, of up to 0.3 eV, and an optical one of 0.75 eV. A zero can also be false where the real crystal has a lower symmetry."}, "notes": ["The calculation keeps the crystal's symmetry, so it could miss a gap that needs orbitals or charges to order, or atoms to pair."], "structure": {"cell": {"a": 6.967, "c": 12.857}, "sites": [["Ta", "6c", 0.1634, 0.8366, 0], ["Sb", "2b", "1/3", "2/3", 0.2394], ["S", "2a", 0, 0, 0.1173], ["S", "2b", "1/3", "2/3", 0.8902], ["S", "6c", 0.1629, 0.8371, 0.3942], ["S", "6c", 0.4996, 0.5004, 0.1165]], "relaxed_in": "r²SCAN", "starting_structure": "a calculated one from the Alexandria database"}, "values": {"band_gap_eV": 0.0, "band_gap_with_spin_orbit_eV": 0.0}, "ground_state": {"method": "r²SCAN", "program": "dft", "energy_above_hull_meV_per_atom": 47, "band_gap_eV": 0.0, "band_gap_with_spin_orbit_eV": 0.0, "magnetic_order": "none"}, "notes_on_the_results": {"notes": ["When HSE06 is made self-consistent with spin–orbit coupling, there is still no gap."]}, "run_times": {"this_property": ["HSE06 single point with band energies (24 atoms, 48 k-points, bands at 5 k-points): 2.5 min on 16 vCPUs (Intel Xeon).", "HSE06 single point (24 atoms, 48 k-points): 30 s on 16 vCPUs (AMD EPYC).", "r²SCAN+SOC single point with band energies (24 atoms, 75 k-points, with a search for the band edges over many further k-points): 21 s on 16 vCPUs (AMD EPYC).", "HSE06+SOC single point with band energies (24 atoms, 48 k-points, bands at 3 k-points): 7.1 min on 16 vCPUs (AMD EPYC).", "Together these used 2.8 vCPU-hours."]}}